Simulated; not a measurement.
{"formula": "TiCoRhZn", "space_group": "F-43m", "property": "orbital make-up of the electronic states", "method": {"name": "r²SCAN, with Löwdin's projections of the states", "program": "our DFT code", "known_error": "In our tests on 61 crystals, our DFT code and VASP agreed within 0.05 eV on a centre and 1 point on a share nine times in ten, but another choice of orbitals often changes a share by 10 to 60% of itself, and typically moves a centre by 0.1 eV, or by 0.3 for an early metal's d and 0.7 for a metal's p."}, "notes": ["Our DFT code projects the states on free atoms' orbitals, made orthogonal by Löwdin's method, and our own script averages over energy, so counts and shares are approximate.", "A shell's centre is the mean energy of the middle 80% of its filled states, over all its element's atoms, and its marks are the means around their 10% and 90% points. Its count includes its share of the bonds, so a formally empty shell has one too.", "In our tests against measurement (in arXiv:1505.05245 and arXiv:2007.11150), r²SCAN put the d states of Zn and Cd 1.6 to 3.2 eV too high.", "Energies are from the Fermi level, and states are counted down to −12 eV, or −17 for Ti 3d and Zn 3d. A shell may have gaps between its marks, so its centre is a mean and needn't be a level. Weight in a distant band can pull a mark far out, and the centre too.", "Densities of states are of both spins, and are converged to about 5%, except beside narrow peaks and in dips. Those at the Fermi level are averaged over about 0.1 eV, so beside a steep edge they take in its tail.", "The rest of the states lies in shells that aren't named, such as most elements' outer s, or in no orbital, as between the atoms. Most metals' empty p shells aren't projected on, so their neighbours' counts and shares take in part of that weight.", "The remaining notes are on the crystal's structure and ground state.", "r²SCAN puts the magnetic metals Cr, Fe and Co too low in energy beside many of their compounds, so one that has been made can seem unstable, most of all where that element is among its competing phases.", "r²SCAN can give a metal moments that are too large, or that the real one lacks, and can choose the wrong order."], "values": {"filled_shells": {"Ti 3d": {"electrons_per_atom": 2.9, "centre_eV": -2.41, "lower_mark_eV": -5.1, "upper_mark_eV": -0.7}, "Co 3d": {"electrons_per_atom": 8.0, "centre_eV": -1.75, "lower_mark_eV": -3.4, "upper_mark_eV": -0.8}, "Rh 4d": {"electrons_per_atom": 8.5, "centre_eV": -3.1, "lower_mark_eV": -5.1, "upper_mark_eV": -1.4}, "Zn 3d": {"electrons_per_atom": 9.9, "centre_eV": -7.11, "lower_mark_eV": -7.3, "upper_mark_eV": -6.4}}, "states_at_the_fermi_level_per_eV_per_atom": 0.22, "mean_states_per_eV_per_atom_in_ranges_from_the_fermi_level": {"−1.5 to 0 eV": 1.0, "−0.3 to 0 eV": 0.17, "0 to 0.3 eV": 0.38, "0 to 1.5 eV": 0.63}, "shares_at_the_fermi_level_percent": {"Ti 3d": 34, "Co 3d": 24, "Rh 4d": 16, "Zn 3d": 1, "the rest": 26}, "states_at_the_fermi_level_per_eV_per_atom_of_its_element": {"Ti 3d": 0.31, "Co 3d": 0.21, "Rh 4d": 0.14, "Zn 3d": 0.006}}, "structure": {"cell": {"a": 5.923}, "sites": [["Ti", "4a", 0, 0, 0], ["Co", "4c", 0.25, 0.25, 0.25], ["Rh", "4d", 0.75, 0.75, 0.75], ["Zn", "4b", 0.5, 0.5, 0.5]], "relaxed_in": "r²SCAN", "starting_structure": "a calculated one from the Open Quantum Materials Database"}, "ground_state": {"method": "r²SCAN", "program": "our DFT code", "energy_above_hull_meV_per_atom": 34, "magnetic_order": "antiferromagnetic"}, "notes_on_the_results": {"notes": ["Within 1.5 eV of the Fermi level the density of states, per eV and atom and averaged over about 0.1 eV, is highest (1.54) at −1.40 eV. It stays above half of that from −2.12 to −0.53 eV, which reaches beyond those 1.5 eV. Within 1.5 eV of the Fermi level it is lowest (0.16) at −0.10 eV."]}, "run_times": {"this_property": ["Our DFT code, r²SCAN single point with density of states (16 atoms, 6×6×6 k-mesh, 11×11×11 k-mesh for the density of states, spin-polarised): 2.7 min on 16 vCPUs (AMD EPYC)."]}}